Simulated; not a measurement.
{"what": "Modifying a surface, as before an etch: added Cl, on bare Rh(111)", "coverage": "12 Cl atoms in the cell, which is 16.1 per nm², or 1 for each (1×1) cell of the unreconstructed face", "series": "The coverage changes, through 1, 3, 4, 6, 9 and 12 in the cell.", "method": "Plane-wave PAW DFT in our DFT code, with a smooth cutoff centred on 570 eV, a shifted 4×4 mesh, a dipole correction, and Gaussian smearing of 0.2 eV, extrapolated to zero. Slabs and gases were relaxed in r²SCAN+rVV10. RPBE and rev-vdW-DF2 are single points on the r²SCAN+rVV10 structures and lattice, and of those only rev-vdW-DF2 has dispersion. The cell keeps the untreated lattice, so a modified layer can be strained. Energies have no zero-point, thermal or spin–orbit terms, and none is a barrier. Each slab's energy had a search for lower electronic states, spin-polarised ones included. Each gas is the lowest of a few shapes, in each functional's own lowest spin, which needn't be the measured ground state.", "starting_surface": "Rh₆₀, over 74.6 Å². The slab was cut from the bulk crystal, with 5 atomic layers. The lowest 2 are held at the bulk's places.", "search": "Basin hopping with short anneals, on the learned potentials PET-MAD-XS and PET-MAD-S (1.6), which have no spin, tried 21,867 structures, with the added atoms on the surface, in its bonds and beneath it. From the lowest, 200 more were tried on another learned potential. The lowest structures on like materials, at a lower coverage (repeated at other sites) and with other added elements were also tried here, first on a learned potential. The surface's own atoms could move, but none was added or lost. A structure didn't count if a molecule had come off, if two like added atoms had bonded, if one lay among the held atoms, or if it stood over 6 Å above the starting top. DFT calculated 17 of them and relaxed 8, with PET-MAD-S choosing the optimiser's steps. The lowest in this cell needn't be the real surface's form, nor one that it can reach.", "known_errors": "This kind's check against measurements passed for structures, and missed for energies and levels. In r²SCAN+rVV10, 25 bond lengths of adatoms on metals, Si and Ge were off by a mean 1.3% (0.03 Å), and the commonest site was right in all 30 layers, though for I on Ni(100) the lowest structure was a rebuilt one, and not the measured overlayer. It overbound H, O, Cl and I on metals by a mean 12% of the bond to the free atom (0.41 eV in 14 cases, against a mark of 8%), and by 28% in the four with a halogen. On those 14, rev-vdW-DF2 erred by 12% and RPBE by 5%. They take the lowest calculated coverage, which can be below the measured one. In r²SCAN+rVV10, eight changes of a work function, ionisation energy or electron affinity were off by a mean 38% (0.51 eV, against a mark of 25%), and 11 of 12 measured signs were right. The largest error was 87% (2.6 eV), for O on diamond, where the search found a rebuilt layer that the real surface needn't have. Against nine measured enthalpies of reactions among main-group gases, the bare electronic energies were off by a mean 2% (0.16 eV) in r²SCAN+rVV10, 8% in RPBE, 5% in rev-vdW-DF2 and 2% in HSE06. Against four of tungsten's fluorides, which also lack spin–orbit coupling, r²SCAN+rVV10 overbound by a mean 7% (0.9 eV). Removal energies haven't been checked against measurements, and aren't etch rates. They can jump by several eV between coverages, with how well the hole heals. Of about 1,600 whose remaining atoms another calculation also reached, a fifth were over 10% lower with the rest in its lowest known form. RPBE's removal energies can be far below the others'. In one test each on Si, TiN and HfO₂, relaxing the slabs in RPBE at its own volume raised them by 1, 5 and 19% (up to 0.65 eV), which closed under a fifth of that difference. A second search, twice as hard and from another seed, ended over 0.05 eV a cell above or below the first in 3 of 78 plain overlayers, and in 33 of 76 rebuilt layers. Those 33 differed by a median 3% of the mean reaction energy (0.04 eV), and four by over 10%. On the same structures and one k-point, VASP differed from our DFT code by a mean 0.7% in both 173 reaction energies (0.01 eV) and 100 removal energies (0.03 eV). Lower structures can still have been missed. A rebuilt layer's shift of levels depends on the structure that its search ended in, which all the methods share. In 76 such layers a second search moved it by a mean 22% (0.24 eV) in r²SCAN+rVV10, and by up to 2 eV, with a change of sign. It moved 78 plain overlayers' shifts by a mean 4%, and seven of those by 0.05 to 0.5 eV.", "doubts": ["Some of these results are doubtful; see the notes after them."], "lowest_structure_in_r²SCAN+rVV10": "Back bonds broken in the cell: 17. Added atoms that lie beneath a neighbour: 5. Atoms other than H, N, O, S and halogens that lie over 1.2 Å from the starting places that they best match: 2 Rh (up to 5.0 Å; 2 lifted by over 1.5 Å, and at most 3.7).", "reaction_energies_eV (negative is downhill)": [{"reaction": "1/2 Cl₂(g) → Cl(surface)", "mean_from_the_starting_surface": {"r²SCAN+rVV10": -1.4, "RPBE": -0.75, "rev-vdW-DF2": -1.2}, "methods_on_its_sign": "they agree", "mean_from_9_to_12_in_the_cell": {"r²SCAN+rVV10": -0.8, "RPBE": -0.18, "rev-vdW-DF2": -0.62}}, {"reaction": "Cl(g) → Cl(surface)", "mean_from_the_starting_surface": {"r²SCAN+rVV10": -2.71, "RPBE": -2.04, "rev-vdW-DF2": -2.61}, "methods_on_its_sign": "they agree"}, {"reaction": "HCl(g) → Cl(surface) + 1/2 H₂(g)", "mean_from_the_starting_surface": {"r²SCAN+rVV10": -0.44, "RPBE": 0.16, "rev-vdW-DF2": -0.34}, "methods_on_its_sign": "they disagree, though the two with dispersion agree"}], "taking_off_an_atom": {"about": "The energy to take one atom of the surface into the gas, alone or with ligands from within 5 Å. PET-MAD-S ranked up to 12 unlike atoms that have enough within that reach, mostly with only their own and the nearest others, and DFT relaxed what the easiest of those left behind. That had no further search, so each value is an upper bound on its reaction's energy in this cell. A lone atom was taken from a modified site. Bonds and moves are net changes, since a like atom can drop into the hole. Only these products were tried.", "from_this_surface": [{"leaves_as": "RhCl₂(g)", "its_unpaired_electrons_in_r²SCAN+rVV10": 3, "energy_eV": {"r²SCAN+rVV10": 3.18, "RPBE": 1.58, "rev-vdW-DF2": 3.11}, "methods_on_the_sign": "they agree", "bonds_cut": {"Rh–Cl": 4}, "net_bonds_gained_by_the_rest": {"Rh–Cl": 2}, "its_ligands": "It had 2 of its 2 ligands already.", "atoms_tried": 7, "largest_move_of_the_rest_Å": 0.67, "doubts": ["Some of these results are doubtful; see the notes after them."], "notes_on_the_results": {"doubts": ["It's magnetic in r²SCAN+rVV10 (5.3 μB over all atoms) but hardly or not at all in RPBE, so that may be r²SCAN's known excess of magnetism."]}}, {"leaves_as": "RhCl₃(g)", "its_unpaired_electrons_in_r²SCAN+rVV10": 2, "energy_eV": {"r²SCAN+rVV10": 3.12, "RPBE": 1.34, "rev-vdW-DF2": 2.97}, "methods_on_the_sign": "they agree", "bonds_cut": {"Rh–Cl": 4}, "net_bonds_gained_by_the_rest": {"Rh–Cl": 2}, "its_ligands": "It had 3 of its 3 ligands already.", "atoms_tried": 7, "largest_move_of_the_rest_Å": 0.66, "doubts": ["Some of these results are doubtful; see the notes after them."], "notes_on_the_results": {"doubts": ["It's magnetic in r²SCAN+rVV10 (6.1 μB over all atoms) but hardly or not at all in RPBE, so that may be r²SCAN's known excess of magnetism."]}}], "from_the_starting_surface": [{"leaves_as": "Rh(g)", "its_unpaired_electrons_in_r²SCAN+rVV10": 3, "energy_eV": {"r²SCAN+rVV10": 7.18, "RPBE": 6.11, "rev-vdW-DF2": 7.41}, "methods_on_the_sign": "they agree", "bonds_cut": {"Rh–Rh": 9}, "atoms_tried": 1, "largest_move_of_the_rest_Å": 0.04, "doubts": ["Some of these results are doubtful; see the notes after them."], "notes_on_the_results": {"doubts": ["It's magnetic in r²SCAN+rVV10 (10.7 μB over all atoms) but hardly or not at all in RPBE, so that may be r²SCAN's known excess of magnetism.", "In r²SCAN+rVV10 the program warned of: unconfirmed state.", "In RPBE the program warned of: unconfirmed state.", "In rev-vdW-DF2 the program warned of: unconfirmed state."]}}]}, "the_modified_layer": {"about": "All in r²SCAN+rVV10, as means over each group. For the surface's own atoms, two numbers are the values before and after the modification. Bonds are judged by distance. A back bond joins two of the starting surface's atoms, other than H and terminal groups, and counts as broken once it's 25% longer or another atom has gone into it. ICOHP (more negative for a stronger covalent bond, and not a bond energy) and the bond order ICOBI come from our DFT code's own, still provisional projection, and compare only between bonds of the same elements. Bader's charges are left out where their basins are in doubt. Löwdin's depend on the projection, and show only trends.", "added_atoms": [{"atoms": "3 Cl, bonded to 2 Rh", "height_over_those_Å": 1.71, "Bader_charge_e": -0.33, "Löwdin_charge_e": -0.18, "Cl–Rh": {"length_Å": 2.339, "range_Å": [2.32, 2.37], "ICOHP_eV": -2.55, "ICOBI": 0.4}}, {"atoms": "3 Cl, bonded to 1 Rh", "height_over_those_Å": 1.28, "Bader_charge_e": -0.36, "Löwdin_charge_e": -0.29, "Cl–Rh": {"length_Å": 2.259, "ICOHP_eV": -3.36, "ICOBI": 0.67}}, {"atoms": "3 Cl, bonded to 2 Rh, with at least one of those over 0.6 Å above it", "height_over_those_Å": 0.49, "Bader_charge_e": -0.34, "Löwdin_charge_e": -0.17, "Cl–Rh": {"length_Å": 2.332, "range_Å": [2.23, 2.37], "ICOHP_eV": -2.59, "ICOBI": 0.4}}, {"atoms": "2 Cl, bonded to 3 Rh, with at least one of those over 0.6 Å above it", "height_over_those_Å": 0.38, "Bader_charge_e": -0.37, "Löwdin_charge_e": -0.15, "Cl–Rh": {"length_Å": 2.406, "range_Å": [2.33, 2.49], "ICOHP_eV": -2.05, "ICOBI": 0.29}}, {"atoms": "1 Cl, bonded to 3 Rh", "height_over_those_Å": 0.78, "Bader_charge_e": -0.38, "Löwdin_charge_e": -0.14, "Cl–Rh": {"length_Å": 2.36, "range_Å": [2.33, 2.39], "ICOHP_eV": -2.0, "ICOBI": 0.26}}], "lowest_and_highest_added_atom_over_the_starting_top_Å": [0.09, 5.21], "mean_distance_to_the_nearest_like_added_atom_Å": {"Cl": 3.18}, "the_surface's_atoms": [{"atoms": "9 Rh, bonded to 1 Cl of the added atoms", "rise_Å": 0.0, "Bader_charge_e": [-0.04, 0.17], "change_of_Löwdin_charge_e": 0.14, "size_of_the_Hirshfeld_moment_μB": [0.24, 0.01], "back_bonds_an_atom": {"before": 9.3, "kept": 8.4, "broken": 0.9}, "kept_back_bonds": {"to": "Rh", "length_Å": [2.668, 2.67], "ICOHP_eV": [-1.26, -1.24], "ICOBI": [0.248, 0.243]}}, {"atoms": "2 Rh, bonded to 2 Cl of the added atoms", "rise_Å": 0.04, "Bader_charge_e": [-0.05, 0.24], "change_of_Löwdin_charge_e": 0.18, "size_of_the_Hirshfeld_moment_μB": [0.26, 0.01], "back_bonds_an_atom": {"before": 9.0, "kept": 7.0, "broken": 2.0}, "kept_back_bonds": {"to": "Rh", "length_Å": [2.665, 2.676], "ICOHP_eV": [-1.26, -1.24], "ICOBI": [0.253, 0.243]}}, {"atoms": "1 lifted Rh, bonded to 5 Cl of the added atoms", "rise_Å": 3.69, "Bader_charge_e": [-0.05, 0.97], "change_of_Löwdin_charge_e": 0.66, "size_of_the_Hirshfeld_moment_μB": [0.26, 0], "back_bonds_an_atom": {"before": 9.0, "kept": 0.0, "broken": 9.0}}, {"atoms": "1 lifted Rh, bonded to 6 Cl of the added atoms", "rise_Å": 3.54, "Bader_charge_e": [-0.05, 1.0], "change_of_Löwdin_charge_e": 0.66, "size_of_the_Hirshfeld_moment_μB": [0.26, 0], "back_bonds_an_atom": {"before": 9.0, "kept": 0.0, "broken": 9.0}}], "broken_back_bonds_in_the_cell": 17, "the_cell's_net_and_summed_absolute_moments_μB": {"before": [8.81, 10.3], "after": [3.37, 5.2], "note": "4.2 of that last sum lies on the held atoms at the slab's back, and not in the modified layer."}}, "levels_eV": {"work_function_before_and_after": {"r²SCAN+rVV10": [5.24, 7.22], "RPBE": [4.99, 6.83], "rev-vdW-DF2": [5.44, 7.05]}, "its_change": {"r²SCAN+rVV10": 1.98, "RPBE": 1.84, "rev-vdW-DF2": 1.61}}, "other_structures": {"others_that_r²SCAN+rVV10_relaxed_to_within_0.01_to_0.2_eV_a_cell": 7, "some_with_other_sites_or_bonds (which needn't be the next lowest)": [{"r²SCAN+rVV10_energy_above_this_one_eV_a_cell": 0.11, "added_atoms": "7 Cl bonded to 2 Rh; 3 Cl bonded to 3 Rh, with at least one of those over 0.6 Å above it; 1 Cl bonded to 2 Rh, with at least one of those over 0.6 Å above it; 1 Cl bonded to 3 Rh. Broken bonds of the surface's own: 23."}]}, "structure": {"about": "Relaxed in r²SCAN+rVV10, in Cartesian Å, and without its 36 deepest atoms.", "cell": [[9.279, 0.0, 0.0], [-4.639, 8.036, 0.0], [0.0, 0.0, 28.0]], "added": ["Cl 1.83 4.31 15.91", "Cl 4.85 5.57 15.74", "Cl -1.23 6.30 15.50", "Cl 1.15 0.65 15.31", "Cl 3.70 3.79 13.15", "Cl 4.08 7.11 13.06", "Cl 1.07 5.66 13.03", "Cl -2.56 4.79 12.95", "Cl -1.77 7.85 12.68", "Cl 5.85 1.31 12.58", "Cl -0.07 2.59 12.45", "Cl 2.66 2.16 10.79"], "others": ["Rh 2.96 5.50 14.38", "Rh -3.06 6.72 14.24", "Rh 3.94 4.14 10.85", "Rh 3.91 6.74 10.74", "Rh 1.54 5.40 10.74", "Rh -3.06 5.35 10.72", "Rh -0.74 4.04 10.70", "Rh -0.74 6.76 10.69", "Rh 6.15 2.66 10.68", "Rh 6.18 0.01 10.67", "Rh 1.59 0.03 10.64", "Rh -0.75 1.35 10.62", "Rh 3.08 5.36 8.59", "Rh 5.40 4.01 8.59", "Rh 0.78 4.02 8.57", "Rh -1.53 5.35 8.57", "Rh 0.77 6.70 8.57", "Rh 5.42 6.67 8.55", "Rh 3.10 8.03 8.55", "Rh 3.06 2.65 8.55", "Rh 5.40 1.35 8.53", "Rh -1.55 2.68 8.53", "Rh 0.76 1.32 8.51", "Rh -1.53 8.02 8.50"]}, "notes_on_the_results": {"doubts": ["It's magnetic in r²SCAN+rVV10 (5.2 μB over all atoms) but hardly or not at all in RPBE, so that may be r²SCAN's known excess of magnetism.", "Of the starting surface: It's magnetic in r²SCAN+rVV10 (10.3 μB over all atoms) but hardly or not at all in RPBE, so that may be r²SCAN's known excess of magnetism."]}, "run_times": ["r²SCAN+rVV10 relaxation of the starting surface in our DFT code, with other functionals' single points (60 atoms): 2,460 s on 16 vCPUs (AMD EPYC).", "r²SCAN+rVV10 relaxations of a gas in our DFT code, with other functionals' single points, 7 runs (1 to 4 atoms): 29 to 3,196 s each on 8 vCPUs (AMD EPYC, AMD EPYC 9755).", "relaxations with the treatment undone, on the learned potential PET-MAD-S (1.6): 57 s on 32 vCPUs (Intel Xeon).", "r²SCAN+rVV10 relaxations of the surfaces that products leave behind, in our DFT code, with other functionals' single points, 2 runs (59 to 68 atoms): 1,596 to 4,548 s each on 32 vCPUs (AMD EPYC, Intel Xeon).", "basin hopping on the learned potentials PET-MAD-XS and PET-MAD-S (1.6), 2 runs (72 atoms): 1,714 to 2,096 s each on 16 vCPUs (AMD EPYC).", "random changes to structures, with no calculation: 9 s on 4 vCPUs (Intel Xeon).", "relaxations with a learned potential, and not DFT, 5 runs (72 atoms): 2 to 20 s each on one shared H100.", "r²SCAN+rVV10 relaxations of a coverage's candidates in our DFT code, with other functionals' single points (72 atoms): 13,722 s on 32 vCPUs (Intel Xeon).", "a look for atoms to remove, on the learned potential PET-MAD-S (1.6): 62 s on 32 vCPUs (AMD EPYC 9755)."]}